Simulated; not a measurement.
{"formula": "Au", "space_group": "R-3m", "property": "relaxed structure and formation energy", "method": {"name": "r²SCAN", "program": "dft", "known_error": "On elements in our tests, it missed measured volumes by 1.5% on average. Its competing phases and elements may have used one too. Put on one zero, their energies agreed within 0.13 meV per atom in nine of ten, but about one magnetic run in fifty ended in another state."}, "notes": ["A learned potential took the relaxation's first steps, and DFT finished it. No distortion of lower symmetry was looked for, except any that an order of spins or orbitals brings, so the crystal may be unstable against one.", "The values with spin–orbit coupling rest on a further run, with no atom moved. All the others leave it out.", "The hull is built from a list of measured and predicted phases of these elements, in the same method. Most of those were relaxed by a learned potential and then loosely by DFT, which in a few left the potential's cell as it was.", "In our tests the cohesive energies of 22 transition metals missed by 0.4 eV per atom on average, and a compound carries its elements' errors in proportion.", "The states at the Fermi level are averaged over about 0.1 eV.", "A label such as Au1 counts that element's sites, in the structure's order.", "The formation energy is relative to fcc Au."], "caution": "Some of these results are doubtful; see the notes after them.", "structure": {"cell": {"a": 2.9, "c": 21.702}, "sites": [["Au", "3a", 0, 0, 0], ["Au", "6c", 0, 0, 0.2224]], "relaxed_in": "r²SCAN", "before_relaxation": {"source": "a calculated one from the Open Quantum Materials Database", "space_group": "R-3m", "cell": {"a": 2.919, "c": 21.625}, "sites": [["Au", "3a", 0, 0, 0], ["Au", "6c", 0, 0, 0.2224]]}}, "values": {"formation_energy_eV_per_atom": 0.003, "energy_above_hull_meV_per_atom": 3, "cohesive_energy_eV_per_atom": 3.42, "band_gap_eV": 0.0, "states_at_fermi_level_per_eV_per_atom": 0.29, "unenhanced_sommerfeld_coefficient_mJ_per_K2_per_mol_of_atoms": 0.67, "density_g_per_cm3": 18.62, "volume_Å3_per_atom": 17.56, "magnetic_order": "none", "formation_energy_with_spin_orbit_eV_per_atom": 0.005, "band_gap_with_spin_orbit_eV": 0.0, "states_at_fermi_level_with_spin_orbit_per_eV_per_atom": 0.29, "dimensions_of_bonding": 3, "is_polar": false, "nearest_neighbours_Å": {"Au–Au": 2.9}, "neighbours": {"Au1": "12 Au (6 at 2.90 and 6 at 2.93 Å) [cuboctahedron]", "Au2": "12 Au (6 at 2.90, 3 at 2.93 and 3 at 2.94 Å) [anticuboctahedron]"}}, "measured": ["Measured on Au (fcc, Fm-3m): Sommerfeld coefficient 0.749 mJ/(K²·mol of atoms).", "Measured on Au (Fm-3m): Sommerfeld coefficient 0.73 mJ/(K²·mol of atoms) (ac calorimetry).", "Measured on Au (Fm-3m): Sommerfeld coefficient 0.699 mJ/(K²·mol of atoms) (low-temperature calorimetry).", "Measured on Au (Fm-3m): band gap 0 eV (a metal, no gap).", "Measured on Au (Fm-3m): cohesive energy 92 kcal/mol (298 K).", "Measured on Au (fcc, Fm-3m): cohesive energy 3.81 eV per atom.", "Measured on Au (Fm-3m): cohesive energy 3.78 eV per atom (0 K).", "Measured on Au (native gold, Fm-3m): density 19.3 g/cm³.", "Measured on Au (Fm-3m): density 19.3 g/cm³ (pure).", "Measured on Au (Fm-3m): volume 16.96 Å³/atom (diffraction)."], "notes_on_the_results": {"notes": ["Another structure of this formula, one from the Materials Project in space group Fm-3m, lies 4 meV per atom below the crystal, which counts as a tie, and has nearly the same volume.", "No lower state came from starting with parallel spins."]}, "run_times": {"relaxation_and_ground_state": ["The learned potential PET-MAD, first guess at the structure, which DFT may not use (3 atoms): 10 s on 4 vCPUs (AMD EPYC).", "r²SCAN single point, 3 runs (3 atoms): from 7 s (200 k-points, spin-polarised) to 9 s (722 k-points, spin-polarised, light settings) on 4 vCPUs (AMD EPYC), summing to 23 s.", "r²SCAN relaxation (3 atoms, 784 k-points, 6 steps): 12 s on 4 vCPUs (AMD EPYC).", "r²SCAN relaxation (3 atoms, 5,488 k-points, 6 steps): 12 s on 16 vCPUs (AMD EPYC).", "r²SCAN single point with band energies (3 atoms, 1,024 k-points, bands at 507 k-points): 15 s on 4 vCPUs (AMD EPYC).", "r²SCAN single point with density of states (3 atoms, 3,200 k-points): 16 s on 4 vCPUs (AMD EPYC).", "r²SCAN+SOC single point with density of states (3 atoms, 3,200 k-points): 18 s on 16 vCPUs (AMD EPYC).", "Together these used 13 vCPU-minutes."]}}